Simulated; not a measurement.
{"material": "amorphous Si₅₇Al₂₆Zr₁₁B₆ oxynitride with 45% N", "nominal_atomic_percent": {"Al": 10.39, "B": 2.4, "N": 27.01, "O": 33.02, "Si": 22.78, "Zr": 4.4}, "how_its_cells_were_made": "The learned potential PET-MAD-S 1.6 cooled 6 melts of about 100 atoms (starting temperature 4000 to 4500 K) at 110 to 120 K/ps, with its pressure corrected to DFT's, to 45% of their starting temperature, and then to 300 K in a few ps. VASP, in r²SCAN+rVV10 without spin, then relaxed each glass's atoms and volume at 0 K. Springs kept the hot anions from pairing. So fast a quench leaves more disorder than a real glass has, and the composition may really crystallise or unmix.", "cell": "Number 2 of 6. One cell's values scatter about the glass's.", "atoms_in_the_cell": {"Al": 11, "B": 2, "N": 27, "O": 33, "Si": 22, "Zr": 5}, "structure": {"method": "A learned potential's quench, last relaxed in r²SCAN+rVV10 by our DFT code.", "cubic_cell_side_angstrom": 10.778, "positions_angstrom": {"Al": [[2.92, 1.58, 1.2], [1.46, 4.86, 1.53], [10.56, 9.19, 5.5], [5.63, 5.81, 9.25], [9.82, 8.09, 0.83], [0.11, 1.92, 1.31], [10.71, 5.47, 9.56], [8.67, 7.93, 6.43], [8.31, 7.98, 3.21], [8.9, 3.6, 5.45], [1.13, 4.7, 4.75]], "B": [[1.91, 2.59, 2.98], [10.6, 2.53, 3.85]], "N": [[7.23, 6.71, 9.17], [7.09, 2.7, 1.39], [4.71, 8.06, 4.96], [1.17, 2.91, 4.12], [2.5, 4.9, 6.06], [5.43, 1.08, 3.14], [7.04, 6.71, 3.81], [6.77, 9.22, 3.09], [7.31, 8.86, 7.08], [2.85, 5.84, 0.82], [1.71, 2.94, 1.6], [4.19, 0.68, 9.1], [2.78, 7.71, 6.66], [1.22, 5.76, 3.18], [1.88, 8.7, 2.64], [9.87, 7.1, 10.06], [10.3, 1.8, 7.83], [5.77, 4.05, 9.84], [9.85, 2.66, 2.63], [6.02, 9.23, 9.46], [10.3, 4.73, 5.59], [7.97, 7.85, 0.97], [0.71, 6.28, 7.91], [1.24, 10.49, 8.84], [2.68, 10.65, 0.55], [4.86, 6.9, 10.62], [9.76, 4.47, 8.44]], "O": [[8.79, 0.19, 6.36], [0.35, 4.8, 0.25], [0.31, 9.18, 0.39], [0.82, 7.97, 4.78], [9.03, 8.58, 4.79], [6.51, 0.56, 7.81], [5.19, 4.84, 5.43], [10.48, 1.54, 10.46], [2.09, 1.96, 9.55], [5.05, 5.05, 2.26], [8.12, 2.73, 9.61], [8.12, 3.05, 6.89], [2.95, 1.62, 3.0], [3.49, 10.71, 4.81], [7.76, 3.47, 4.01], [3.26, 5.73, 8.7], [8.03, 5.07, 0.31], [10.06, 7.7, 2.56], [4.87, 7.64, 2.28], [4.01, 2.62, 5.04], [5.34, 7.1, 7.7], [6.48, 0.04, 5.28], [8.01, 0.86, 3.2], [6.17, 0.07, 0.83], [8.74, 6.32, 6.82], [4.5, 2.17, 0.72], [4.6, 9.56, 7.26], [2.29, 7.91, 9.72], [9.85, 2.1, 5.02], [10.19, 8.66, 7.15], [0.6, 0.37, 2.09], [0.46, 0.0, 5.66], [4.24, 3.38, 7.47]], "Si": [[2.31, 6.15, 7.25], [6.62, 8.06, 8.39], [8.2, 2.41, 2.72], [5.8, 1.5, 1.47], [4.39, 6.25, 1.4], [0.83, 7.39, 3.2], [4.06, 1.28, 4.16], [3.92, 3.96, 5.99], [2.65, 0.24, 9.65], [5.32, 10.42, 8.47], [7.25, 3.67, 10.64], [4.43, 8.05, 6.67], [3.18, 6.64, 10.13], [10.09, 5.46, 7.09], [1.4, 9.89, 1.45], [5.8, 7.91, 3.7], [8.24, 6.6, 10.47], [0.51, 1.27, 9.11], [9.0, 3.01, 8.26], [10.16, 1.04, 6.29], [7.28, 10.51, 6.65], [6.69, 0.03, 3.68]], "Zr": [[2.79, 8.88, 4.63], [6.25, 4.89, 3.81], [0.53, 8.41, 8.9], [6.12, 8.83, 0.71], [4.22, 2.78, 9.27]]}}, "density": {"method": "The volume that VASP's r²SCAN+rVV10 gave after the learned potential's quench.", "known_error": "It was 4% from the measured density (root mean square) in 45 oxide glasses and dense films.", "g_per_cm3": 3.05}, "thermal_conductivity": {"method": "Calculated by the harmonic theory of Allen and Feldman, in r²SCAN+rVV10 without spin, by our plane-wave PAW DFT code. That relaxed the cell's atoms again at its volume, to 0.003 eV/Å, and found its force constants by perturbation theory, at 500 eV and Γ. They were interpolated to 4×4×4 wavevectors, with the long-ranged forces of the Born charges. A mode's diffusivity sums its couplings to the others by the heat flux, and we gave that sum's delta function a Gaussian's standard deviation of 1.6 meV, which is four spacings of the lower half of the modes. The modes have Bose–Einstein statistics, and the structure is frozen at every temperature. Anharmonicity, the long free paths of sound waves, any electrons' heat and a film's interfaces are left out.", "known_error": "It usually reads low, and it failed its check on films. For about 55 bulk oxide glasses at room temperature, it gave a median 0.8 of the measured value, and 0.65 to 1.1 for eight in ten. About a quarter of those were measured as diffusivities, which we multiplied by our own heat capacities. For 19 oxide and nitride films the median was 0.8 too, but that range was 0.5 to 1.6, and it predicted the changes between one laboratory's films no better than assuming none. In–Zn and In–Ga–Zn oxides read 0.45 to 0.75, and no oxide of Hf or Zr could be checked. Other temperatures are nearly unchecked, and the cold values can be much lower still, as Si₃N₄'s was at 100 K.", "at_300_k_w_per_m_k": 0.988, "along_x_y_and_z_at_300_k_w_per_m_k": [0.923, 0.886, 1.15], "by_temperature_w_per_m_k": {"100 K": 0.428, "150 K": 0.634, "200 K": 0.787, "250 K": 0.901, "300 K": 0.988, "400 K": 1.11, "500 K": 1.18, "600 K": 1.22}}, "dielectric_response": {"method": "Perturbation theory in r²SCAN+rVV10 by our DFT code, on a shifted 2×2×2 mesh, with the ions' part from the harmonic modes at Γ. One soft mode can dominate that part in a cell.", "known_error": "These weren't themselves checked against measurements. In 356 oxide cells both constants were a median 2% above those of a method in VASP, whose static constant erred by about 25% against measured oxides. That one was 1.6 to 1.8 times too high for five of nine films with much La or Zr, and only 0.4 to 0.6 of the four highest measured constants, those of Nb₂O₅, SrTa₂O₆, LaLuO₃ and a bismuth borate.", "electronic_dielectric_constant": 3.4, "static_dielectric_constant": 8.48, "mean_born_charges_e": {"Al": 2.7, "B": 2.01, "N": -2.31, "O": -2.0, "Si": 3.29, "Zr": 4.48}}, "run_times": ["r²SCAN+rVV10 relaxation, perturbation theory with a field and Allen–Feldman sums in our DFT code (100 atoms): 394 s on 16 vCPUs (AMD EPYC)."]}